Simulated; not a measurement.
{"formula": "Ba2CaWN4", "space_group": "Pmmn", "property": "Bader charges", "method": {"name": "r²SCAN, with Bader's analysis of the density", "program": "our DFT code", "known_error": "In our tests on over 100 crystals, our DFT code's and VASP's mean charges of an element differed by 0.01 e in the median, and by about 0.3 e at most, in perchlorates, where our DFT code's match a calculation with all the electrons."}, "notes": ["A Bader charge is not an oxidation state: in a salt it's usually smaller, and in an alloy it also counts how the atoms share the space.", "Our own script averages the atoms' charges, and gives any maximum of the density on a bond between two like atoms of a non-metal or metalloid to those atoms.", "The values leave out spin–orbit coupling.", "The remaining notes are on the crystal's structure and ground state.", "The gap in r²SCAN is typically 20 to 30% too narrow, by our tests."], "values": {"mean_charges_e": {"Ba": 1.42, "Ca": 1.47, "W": 2.32, "N": -1.66}, "mean_basin_volumes_Å3": {"Ba": 26.2, "Ca": 14.3, "W": 13.0, "N": 18.9}}, "structure": {"origin_choice": 2, "cell": {"a": 6.203, "b": 7.76, "c": 6.457}, "sites": [["Ba", "4e", 0.25, 0.0031, 0.2346], ["Ca", "2a", 0.25, 0.25, 0.7723], ["W", "2b", 0.25, 0.75, 0.7974], ["N", "4e", 0.25, 0.5437, 0.6465], ["N", "4f", 0.5109, 0.25, 0.0248]], "relaxed_in": "r²SCAN", "starting_structure": "a calculated one from the Alexandria database"}, "ground_state": {"method": "r²SCAN", "program": "our DFT code", "energy_above_hull_meV_per_atom": 63, "magnetic_order": "none"}, "notes_on_the_results": {"notes": ["The remaining notes are on the crystal's structure and ground state.", "The crystal lies 63 meV per atom above another structure of this formula, one built by analogy with a form of Ba₂CaMoN₄, in space group Pbca.", "Another structure of this formula, a measured one (COD 8101305) in space group Fddd, lies 52 meV per atom below the crystal."]}, "run_times": {"this_property": ["Our DFT code, r²SCAN single point with Bader charges (16 atoms, 120 k-points): 19 s on 4 vCPUs (AMD EPYC)."]}}